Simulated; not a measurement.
{"formula": "TlNiSbS3", "space_group": "P2_1/m", "property": "refractive index and optical absorption", "method": {"name": "r²SCAN+rVV10 by independent particles, moved to HSE06's gap, without excitons, local fields, phonons or spin–orbit coupling", "program": "dft", "known_error": "We have no test on magnets, and in our tests on 54 other crystals with direct gaps over 1.2 eV, it missed the refractive index measured below the gap by 3% on average."}, "notes": ["HSE06 can open a false gap in a magnetic chalcogenide, pnictide or intermetallic compound of V, Cr, Fe, Co or Ni that is really a metal, or make a real gap far too wide: in one of our tests three times the measured one.", "The onsets share the error of HSE06's gap. In our tests on 44 magnetic insulators of 3d metals, HSE06 missed the measured gap, mostly an edge of absorption, by 0.7 eV on average, and was usually too wide.", "The remaining notes are on the crystal's structure and ground state.", "r²SCAN's large moments can open a gap in a chalcogenide or pnictide of Fe, Co or Ni that is really a metal, as FeSe is, though a real gap may also be over twice as wide.", "r²SCAN+rVV10 can choose the wrong magnetic order, or give one to a crystal that really has none."], "caution": "The crystal's structure or ground state is in some doubt; see the notes after the results.", "structure": {"cell": {"a": 8.72, "b": 3.874, "c": 8.924, "beta": 96.18}, "sites": [["Tl", "2e", 0.167, 0.25, 0.1215], ["Ni", "2e", 0.5556, 0.25, 0.0871], ["Sb", "2e", 0.1777, 0.25, 0.6158], ["S", "2e", 0.5343, 0.25, 0.8344], ["S", "2e", 0.8055, 0.25, 0.1807], ["S", "2e", 0.8968, 0.25, 0.6178]], "relaxed_in": "r²SCAN+rVV10", "starting_structure": "a calculated one from the Alexandria database"}, "values": {"refractive_index_at_long_wavelengths": 3.5, "electronic_permittivity": 12.3, "refractive_index_at_589_nm": 3.0, "refractive_index_at_589_nm_by_polarisation": {"at 11° from b": 2.75, "at 15° from a": 2.8, "nearly perpendicular to the ab plane": 3.5}, "birefringence_at_long_wavelengths": 1.344, "birefringence_at_589_nm": 0.746, "abbe_number": null, "onset_of_direct_absorption_at_1_per_μm_eV": 0.84, "onset_above_band_gap_eV": 0.07, "onset_of_direct_absorption_at_10_per_μm_eV": 0.87, "direct_absorption_at_589_nm_per_μm": 23, "efficiency_of_an_ideal_solar_cell_0.5_μm_thick_by_direct_absorption_percent": 23.3}, "ground_state": {"method": "r²SCAN+rVV10", "program": "dft", "energy_above_hull_meV_per_atom": 99, "magnetic_order": "antiferromagnetic"}, "notes_on_the_results": {"notes": ["Every transition is moved up by 0.68 eV, which makes the least direct gap 0.84 eV, as in HSE06. The band gap in HSE06 is 0.77 eV, and without phonons nothing is absorbed between the two.", "The transition across r²SCAN+rVV10's least direct gap is weak: its Kane energy 2|p|²/m is 0.03 eV, as a mean over polarisations. No transition at that point up to 3.0 eV higher has a mean Kane energy of 1 eV. But absorption is strong just above that gap, so the transition across the least direct gap doesn't describe the edge.", "The polarisations' onsets lie close together: their spread, from where one reaches 1 per μm to where all do, is 0.02 eV.", "Up to 8 eV, the mean ε₂, smoothed by 0.1 eV, has peaks of 8.3 at 1.2 eV, 7.3 at 1.9 eV and 13 at 4.3 eV.", "Light of 589 nm lies above the direct gap, so the index there is the real part of a complex one, which we haven't tested and which can change fast with the wavelength. The mean index doesn't rise from 656 nm to 486, where it is 3.50 and 3.24, so it has no Abbe number.", "Sunlight (AM1.5G) offers 56.1 mA/cm² above the band gap of 0.77 eV, of which a film 500 nm thick on a mirror, with no reflection at its front, absorbs 51.7 by direct transitions. With only the radiative loss of a perfect absorber with that gap, a film's efficiency would be 23.3%. That is as uncertain as the absorption near the edge.", "The shift exceeds the gap that it corrects, so the strength of the absorption near the edge is uncertain. Where that absorption is strong, the index is uncertain too, even at long wavelengths. In a magnet one shift for all transitions is crude, and those within an ion's own shell, which colour many such crystals, are missing. Its magnetic order, with its orbitals, has less symmetry than the given structure, and so adds to any difference between polarisations. Domains, or warmth, would average that part out. If p, d or f levels of Tl and Sb form a band edge, spin–orbit coupling mixes them, which can brighten a weak or forbidden transition, though not one that parity forbids.", "The remaining notes are on the crystal's structure and ground state.", "In its magnetic order, a distortion strains the crystal by up to 0.5% and shifts atoms by up to 0.02 Å, which is averaged out in the structure that is given."]}, "run_times": {"this_property": ["HSE06 single point with band energies, 3 runs (24 atoms, 18 k-points, bands at 7 k-points, spin-polarised): 95 s to 2.1 min each on 32 vCPUs (Intel Xeon), summing to 5.5 min.", "PBEsol+U single point, 2 runs (24 atoms, 4 k-points, spin-polarised): 15 to 20 s each on 4 vCPUs (Intel Xeon).", "PBEsol+U search for the lowest filling of the orbitals (24 atoms, 4 k-points, spin-polarised, light settings): 3.9 min on 4 vCPUs (Intel Xeon).", "r²SCAN+rVV10 single point with independent-particle optics (24 atoms, 168 k-points, 84-point k-mesh for the optics, 257 bands, k·p interpolation between the k-points, spin-polarised): 3.1 min on 16 vCPUs (Intel Xeon).", "r²SCAN+rVV10 single point with independent-particle optics (24 atoms, 168 k-points, 1 k-point for the optics, 50 empty bands, spin-polarised): 4.6 min on 16 vCPUs (Intel Xeon).", "Together these used 5.3 vCPU-hours."]}}